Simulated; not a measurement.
{"material": "I4₁/amd Mo₂N(001) on R-3m Bi(01-12)", "family": "joints between two conductors", "design": {"substrate": "Bi", "film": "Mo2N", "fit": 1}, "method": "One abrupt interface between two stoichiometric slabs in vacuum, at 0 K, with the film strained to the substrate. Indices are on the axes of each space group's standard setting. Each crystal was relaxed beforehand in r²SCAN+rVV10 in VASP. The learned potential PET-MAD ranked its faces and endings, and with D3 chose the arrangement, and but for magnetic metals and some other magnets set the film's thinning and inner displacements and each slab's far face, which DFT holds as they are. r²SCAN+rVV10 in our DFT code (PAW, 480 eV, dipole correction) relaxed up to 6 Å on each side of the interface, and the same atoms of each slab alone, for up to three pairs of endings. The values are those of the pair with the highest work of separation less the cost of its two cuts, which is the potential's less what the bare slabs gain in DFT.", "check_against_measurements": {"summary": "The works were compared with published values for 30 pairs. The 6 pairs of solid elements, whose values rest on estimated surface energies, were 0.27 J/m² off (root mean square), but the 24 of a metal on a carbide, nitride or boride, mostly measured as liquid drops and then raised by 28% (the median by which the solid metals' calculated surface energies exceed their liquids' measured surface tensions), were 1.3 J/m² too high on average, and their differences hardly beat predicting none (1.15 against 1.26 J/m²). The work functions of 41 faces, nearly all of elements, were 0.31 eV off, and 0.11 eV too low on average. Works between other compounds, and the distance, are unchecked. About a fifth of the library was added after this comparison: most of its magnets, ordered alloys and semimetals, every crystal of over 24 atoms, and those with Pr, Nd or a noble gas.", "properties": {"work of separation": {"bar": "missed, with an error in a change of 1.18 J/m², against a bar of 0.45 and 1.44 for predicting no change", "least_change_taken_as_resolved": "1.45 J/m²"}, "contact potential": {"bar": "missed, with an error in a change of 0.41 eV, against a bar of 0.30 and 0.82 for predicting no change", "least_change_taken_as_resolved": "0.45 eV"}}}, "warnings": ["So thin a slab of Bi(01-12) tends to pair its four planes into two bilayers, and then lacks the bulk's interior.", "Nothing tests how far the two crystals would react in time, or whether this interface could be grown. Other faces, endings or oxygen contents can give very different values."], "caution": "Some of these results are doubtful; see the notes after them.", "substrate": {"formula": "Bi", "space_group": "R-3m", "lattice_lengths_A": [4.524, 4.524, 12.052], "face": "(01-12)", "cells_in_the_ending": 1, "outer_planes_before_relaxing": "Bi₂, Bi₂ at 3.4 Å", "bare_work_function_eV": 4.02}, "film": {"formula": "Mo2N", "space_group": "I4_1/amd", "lattice_lengths_A": [4.255, 4.255, 7.913], "face": "(001)", "cells_in_the_ending": 1, "outer_planes_before_relaxing": "Mo₂N, Mo₂N at 2.1 Å", "on_the_relaxed_bare_face": "each element's outermost atom lies at a depth of 0.0 Å for N and 0.3 Å for Mo", "note": "The lattice lengths are the unstrained crystal's, and the bare levels the strained film's.", "bare_work_function_eV": 3.92}, "fit": "5 cells of Mo₂N(001) on 4 of Bi(01-12), with [2-10] along [2-1-10], in 86.7 Å² and 122 atoms; the film is strained by +0.7% and −4.9% in the plane and +3.1% along its normal", "values": {"work_of_separation_J_per_m2": 1.69, "shortest_distance_across_A": 2.93, "contact_potential_eV": -0.1}, "standard_errors": {}, "definitions": {"work_of_separation_J_per_m2": "The energy to part the interface into two relaxed slabs, with the film still strained.", "shortest_distance_across_A": "The shortest distance between an atom of the substrate and one of the film.", "contact_potential_eV": "The film's work function less the substrate's, on the bare faces that join."}, "search": ["the learned potential PET-MAD, with D3's dispersion, relaxed 32 placings, and has a work of separation of 1.50 J/m² for this one", "Bi ends, before relaxing and in one cell of its face, in Bi₂, Bi₂ at 3.4 Å", "Mo₂N ends, before relaxing and in one cell of its face, in Mo₂N, Mo₂N at 2.1 Å"], "other_endings": [], "bonding": "shortest distance across 2.93 Å (Mo–Bi, the film's atom first); contacts within 1.17 times their covalent radii and 0.7 Å of both atoms' shortest: Mo–Bi 23.1 per nm² at 2.93–3.25 Å", "structure": {"cell_A": [[9.047, 0.0, 0.0], [0.0, 9.583, 0.0], [0.0, 0.0, 35.84]], "symbols": "Bi Bi Bi Bi Bi Bi Bi Bi Bi Bi Bi Bi Bi Bi Bi Bi Bi Bi Bi Bi Bi Bi Bi Bi Bi Bi Bi Bi Bi Bi Bi Bi Mo N Mo Mo N Mo Mo N Mo Mo N Mo Mo N Mo Mo N Mo Mo N Mo Mo N Mo Mo N Mo Mo N Mo Mo N Mo Mo N Mo Mo N Mo Mo N Mo Mo N Mo Mo N Mo Mo N Mo Mo N Mo Mo N Mo Mo N Mo Mo N Mo Mo N Mo Mo N Mo Mo N Mo Mo N Mo Mo N Mo Mo N Mo Mo N Mo Mo N Mo Mo N Mo", "substrate_atoms": 32, "positions_from_the_learned_potential_A": [[9.04, 3.03, 6.52], [2.25, 0.26, 6.59], [2.25, 0.55, 9.64], [9.04, 2.61, 9.6], [4.53, 2.72, 12.79], [2.14, 0.14, 13.98], [0.39, 0.97, 16.87], [7.15, 3.61, 16.41], [9.04, 7.82, 6.52], [2.25, 5.05, 6.59], [2.25, 5.34, 9.64], [9.04, 7.4, 9.6], [4.5, 8.11, 12.83], [2.53, 5.04, 12.95], [1.22, 4.13, 15.61], [8.1, 6.58, 16.07], [4.51, 3.03, 6.52], [6.78, 0.26, 6.59], [6.78, 0.55, 9.64], [4.52, 2.61, 9.6], [0.26, 2.78, 12.98], [6.96, 0.32, 13.2], [5.81, 8.97, 16.85], [3.98, 2.9, 16.82], [4.51, 7.82, 6.52], [6.78, 5.05, 6.59], [6.78, 5.34, 9.64], [4.52, 7.4, 9.6], [0.03, 7.77, 13.0], [6.79, 4.72, 12.78], [5.09, 6.06, 15.04], [2.32, 7.09, 16.85], [1.38, 3.85, 28.97], [3.11, 4.96, 29.32], [0.42, 1.11, 28.96], [0.41, 5.86, 27.18], [1.32, 3.95, 26.95], [8.54, 3.03, 27.08], [2.24, 6.79, 25.17], [0.38, 5.92, 25.01], [1.32, 4.0, 24.86], [3.12, 4.95, 23.18], [2.22, 6.87, 23.02], [2.21, 2.1, 22.92], [1.31, 3.99, 20.9], [3.12, 4.96, 21.06], [0.41, 1.13, 20.9], [0.43, 5.96, 19.0], [1.29, 4.03, 18.8], [8.58, 2.97, 19.03], [3.19, 0.02, 28.97], [4.92, 1.12, 29.32], [2.23, 6.86, 28.96], [2.22, 2.02, 27.18], [3.13, 0.12, 26.95], [1.3, 8.78, 27.08], [4.05, 2.95, 25.17], [2.19, 2.08, 25.01], [3.13, 0.17, 24.86], [4.93, 1.12, 23.21], [4.03, 3.04, 23.03], [4.03, 7.83, 22.92], [3.12, 0.17, 20.94], [4.93, 1.12, 21.13], [2.19, 6.86, 20.87], [2.2, 2.08, 18.99], [3.13, 0.17, 18.86], [1.33, 8.81, 19.06], [6.81, 1.94, 28.97], [8.54, 3.04, 29.32], [5.85, 8.77, 28.96], [5.84, 3.94, 27.18], [6.74, 2.04, 26.95], [4.92, 1.11, 27.08], [7.67, 4.87, 25.17], [5.81, 4.0, 25.01], [6.75, 2.09, 24.86], [8.55, 3.04, 23.2], [7.65, 4.96, 23.02], [7.64, 0.18, 22.92], [6.74, 2.08, 20.97], [8.55, 3.05, 21.12], [5.84, 8.79, 20.9], [5.84, 3.99, 19.02], [6.73, 2.07, 18.91], [4.91, 1.14, 19.06], [8.61, 7.69, 28.97], [1.3, 8.79, 29.32], [7.66, 4.94, 28.96], [7.65, 0.11, 27.18], [8.55, 7.79, 26.95], [6.73, 6.86, 27.08], [0.43, 1.04, 25.17], [7.62, 0.17, 25.01], [8.56, 7.84, 24.86], [1.31, 8.78, 23.21], [0.41, 1.12, 23.04], [0.4, 5.92, 22.92], [8.55, 7.83, 20.97], [1.31, 8.79, 21.13], [7.66, 4.97, 20.84], [7.64, 0.16, 19.03], [8.56, 7.84, 18.9], [6.72, 6.95, 19.03], [5.0, 5.77, 28.97], [6.73, 6.87, 29.32], [4.04, 3.02, 28.96], [4.03, 7.77, 27.18], [4.94, 5.87, 26.95], [3.11, 4.95, 27.08], [5.86, 8.7, 25.17], [4.0, 7.83, 25.01], [4.94, 5.92, 24.86], [6.74, 6.86, 23.19], [5.84, 8.79, 23.04], [5.83, 4.02, 22.91], [4.93, 5.92, 20.9], [6.73, 6.86, 21.1], [4.03, 3.05, 20.89], [4.06, 7.84, 19.01], [4.96, 5.91, 18.79], [3.13, 4.95, 19.0]], "relaxed_positions_A": [[9.04, 3.03, 6.52], [2.25, 0.26, 6.59], [2.25, 0.55, 9.64], [9.04, 2.61, 9.6], [4.6, 2.82, 12.74], [2.09, 0.15, 13.97], [0.42, 0.96, 16.91], [7.21, 3.5, 16.43], [9.04, 7.82, 6.52], [2.25, 5.05, 6.59], [2.25, 5.34, 9.64], [9.04, 7.4, 9.6], [4.45, 8.12, 12.78], [2.5, 5.05, 12.88], [1.26, 4.14, 15.57], [7.97, 6.44, 16.26], [4.51, 3.03, 6.52], [6.78, 0.26, 6.59], [6.78, 0.55, 9.64], [4.52, 2.61, 9.6], [0.31, 2.74, 12.91], [6.93, 0.31, 13.02], [5.77, 8.89, 16.89], [4.0, 2.84, 16.84], [4.51, 7.82, 6.52], [6.78, 5.05, 6.59], [6.78, 5.34, 9.64], [4.52, 7.4, 9.6], [0.0, 7.77, 12.92], [6.89, 4.8, 12.76], [4.99, 6.03, 14.92], [2.27, 7.15, 16.83], [1.37, 3.85, 29.06], [3.11, 4.95, 29.4], [0.42, 1.1, 29.05], [0.41, 5.85, 27.27], [1.31, 3.95, 27.04], [8.54, 3.03, 27.17], [2.24, 6.78, 25.26], [0.38, 5.91, 25.1], [1.32, 4.0, 24.95], [3.12, 4.93, 23.2], [2.21, 6.85, 23.12], [2.2, 2.08, 22.98], [1.28, 3.98, 20.93], [3.11, 4.95, 21.07], [0.39, 1.11, 20.96], [0.43, 5.95, 19.1], [1.29, 4.02, 18.83], [8.56, 2.98, 19.07], [3.18, 0.02, 29.06], [4.92, 1.12, 29.4], [2.23, 6.85, 29.05], [2.22, 2.02, 27.27], [3.12, 0.11, 27.04], [1.3, 8.78, 27.17], [4.05, 2.95, 25.26], [2.19, 2.08, 25.1], [3.13, 0.17, 24.95], [4.93, 1.1, 23.28], [4.02, 3.02, 23.13], [4.02, 7.82, 22.98], [3.11, 0.16, 21.02], [4.91, 1.11, 21.2], [2.18, 6.83, 20.96], [2.18, 2.07, 19.08], [3.11, 0.16, 18.95], [1.33, 8.79, 19.12], [6.8, 1.93, 29.06], [8.54, 3.04, 29.4], [5.85, 8.77, 29.05], [5.84, 3.93, 27.27], [6.74, 2.03, 27.04], [4.92, 1.11, 27.17], [7.67, 4.86, 25.26], [5.81, 4.0, 25.1], [6.75, 2.08, 24.95], [8.54, 3.01, 23.28], [7.64, 4.94, 23.08], [7.63, 0.16, 22.99], [6.74, 2.07, 21.09], [8.54, 3.05, 21.19], [5.84, 8.78, 20.96], [5.79, 3.93, 19.1], [6.72, 2.05, 19.05], [4.89, 1.09, 19.13], [8.61, 7.68, 29.06], [1.3, 8.79, 29.4], [7.66, 4.94, 29.05], [7.64, 0.1, 27.27], [8.55, 7.78, 27.04], [6.73, 6.86, 27.17], [0.43, 1.03, 25.26], [7.62, 0.16, 25.1], [8.56, 7.83, 24.95], [1.31, 8.76, 23.28], [0.4, 1.1, 23.12], [0.39, 5.9, 22.98], [8.54, 7.82, 21.08], [1.3, 8.78, 21.21], [7.63, 4.95, 20.89], [7.63, 0.16, 19.14], [8.55, 7.84, 19.03], [6.7, 6.94, 19.07], [4.99, 5.77, 29.06], [6.73, 6.87, 29.4], [4.04, 3.02, 29.05], [4.03, 7.77, 27.27], [4.93, 5.86, 27.04], [3.11, 4.94, 27.17], [5.86, 8.7, 25.26], [4.0, 7.83, 25.1], [4.94, 5.92, 24.95], [6.74, 6.85, 23.27], [5.83, 8.76, 23.12], [5.82, 4.0, 22.98], [4.93, 5.92, 20.93], [6.72, 6.85, 21.18], [4.02, 3.04, 20.98], [4.02, 7.82, 19.08], [4.94, 5.89, 18.82], [3.13, 4.93, 19.0]], "largest_force_eV_per_A": 0.038}, "notes_on_the_results": {"warnings": ["Bi has few states at its Fermi level, which its faces, strain or doping can therefore move, and it's calculated without spin–orbit coupling.", "The joined cell has rearranged, moving an atom of Bi in Bi by 2.4 Å, and another search could end elsewhere."]}, "run_times": ["structure search with the learned potential PET-MAD and D3 (122 atoms): 190 s on 16 vCPUs (Intel Xeon).", "r²SCAN+rVV10 relaxation of a slab in our DFT code, 3 runs (32 to 122 atoms): 48 to 328 s each on 16 vCPUs (AMD EPYC).", "r²SCAN+rVV10 single point of a slab in our DFT code, 2 runs (90 to 122 atoms): 100 to 297 s each on 60 vCPUs (AMD EPYC).", "r²SCAN+rVV10 single point of a slab in our DFT code (32 atoms): 73 s on 16 vCPUs (AMD EPYC)."]}